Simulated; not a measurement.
{"formula": "PtZn8Ga2", "space_group": "C2/m", "property": "Bader charges", "method": {"name": "r²SCAN, with Bader's analysis of the density", "program": "our DFT code", "known_error": "In our tests on over 100 crystals, our DFT code's and VASP's mean charges of an element differed by 0.01 e in the median, and by about 0.3 e at most, in perchlorates, where our DFT code's match a calculation with all the electrons."}, "notes": ["Sites are numbered by element in the order of the structure's list, and are given only where an element's atoms differ by 0.05 e or more.", "A Bader charge is not an oxidation state: in a salt it's usually smaller, and in an alloy it also counts how the atoms share the space.", "Our own script averages the atoms' charges, and gives any maximum of the density on a bond between two like atoms of a non-metal or metalloid to those atoms.", "Electrons between the atoms, as in an electride, count as an atom's unless the density has a maximum there.", "The values leave out spin–orbit coupling."], "values": {"mean_charges_e": {"Pt": -1.19, "Zn": 0.18, "Ga": -0.13}, "charges_of_unlike_sites_e": {"Zn1": 0.26, "Zn2": 0.25, "Zn3": -0.05, "Zn4": 0.27}, "mean_basin_volumes_Å3": {"Pt": 21.8, "Zn": 14.5, "Ga": 18.0}}, "structure": {"cell": {"a": 17.2, "b": 4.404, "c": 4.764, "beta": 105.5}, "sites": [["Pt", "2a", 0, 0, 0], ["Zn", "4i", 0.0806, 0, 0.6066], ["Zn", "4i", 0.1532, 0, 0.1786], ["Zn", "4i", 0.2487, 0, 0.8414], ["Zn", "4i", 0.4725, 0, 0.7259], ["Ga", "4i", 0.3219, 0, 0.4286]], "relaxed_in": "r²SCAN", "starting_structure": "a calculated one from the Alexandria database"}, "ground_state": {"method": "r²SCAN", "program": "our DFT code", "energy_above_hull_meV_per_atom": 77, "magnetic_order": "none"}, "run_times": {"this_property": ["Our DFT code, r²SCAN single point with Bader charges (11 atoms, 512 k-points): 29 s on 16 vCPUs (Intel Xeon)."]}}